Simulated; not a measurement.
{"formula": "Ca2Pt4InSn3", "space_group": "P-4m2", "property": "optical response and colour of a metal", "method": {"name": "r²SCAN", "program": "dft", "known_error": "In our tests on 21 metals, its reflectance near 633 nm missed the measured one by 4 percentage points in the median, but by 19 to 28 in copper, TiN and AuAl₂, and in an earlier test by 38 in VN."}, "notes": ["The spectrum is that of independent particles, without local fields or spin–orbit coupling. The free electrons' damping isn't calculated, but taken as 0.1 eV. The transitions between bands are smeared by 0.1 eV, and their lifetimes, which would smooth peaks and dips, are left out.", "A reflectance is a flat surface's at normal incidence, and the colour is that of its mirror reflection in daylight. They and ε are means over polarisations. The film is free-standing and has that mean ε, and the sunlight is AM1.5G. The sphere is far smaller than the wavelength, and a value for a range is a mean over photon energy.", "The lowest plasmon is taken as the first energy at which ε₁ rises through zero with an ε₂ under 2, or under 5 if that zero is sharp. The strongest peak of energy loss can lie far higher. Over 8 eV ε₁ often grazes zero, so the plasmon can be many eV wide, and another zero could have counted. Its energy hasn't been tested against measurement."], "values": {"unscreened_plasma_energy_of_free_electrons_eV": 4.67, "least_unscreened_plasma_energy_over_polarisations_eV": 2.99, "polarisation_of_plasmon_and_onset": "across c", "lowest_plasmon_eV": 12.11, "interband_onset_eV": null, "reflectance_percent": {"450 nm": 49, "550 nm": 63, "633 nm": 61, "650 nm": 63}, "permittivity_at_633_nm": {"ε1": -8.0, "ε2": 11}, "interband_ε2": {"0.5 eV": 86, "0.75 eV": 55, "1 eV": 33, "1.25 eV": 21, "1.5 eV": 16, "2 eV": 11, "3 eV": 6.6, "5 eV": 6.5}, "plasmonic_quality_−ε1/ε2_at_633_nm": 0.71, "colour_CIELAB": {"L*": 82, "a*": -5, "b*": 12, "C*": 13}, "sunlight_absorbed_by_an_opaque_piece_percent": 34, "daylight_through_a_10_nm_film_percent": 37, "width_of_hyperbolic_range_eV": 0.0, "absorption_of_a_small_sphere_in_water_um2_per_um3": {"400 to 700 nm": 29, "700 to 1350 nm": 5.5}, "mean_interband_ε2_from_800_to_2500_nm": 38}, "structure": {"cell": {"a": 4.501, "c": 10.978}, "sites": [["Ca", "2g", 0, 0.5, 0.2434], ["Pt", "1a", 0, 0, 0], ["Pt", "1b", 0.5, 0.5, 0], ["Pt", "2g", 0, 0.5, 0.6361], ["In", "1c", 0.5, 0.5, 0.5], ["Sn", "1d", 0, 0, 0.5], ["Sn", "2g", 0, 0.5, 0.8717]], "relaxed_in": "r²SCAN", "starting_structure": "a calculated one from the Alexandria database"}, "ground_state": {"method": "r²SCAN", "program": "dft", "energy_above_hull_meV_per_atom": 53, "magnetic_order": "none"}, "notes_on_the_results": {"notes": ["The free electrons' plasma energy is 4.67 eV (5.3 across c and 3.0 along c). The plasmon is given for light polarised across c, where the crystal conducts best. That polarisation's ε₁ first rises through zero at 3.65 eV, but with an ε₂ of 6.7 that is too damped to count as a plasmon. The lowest zero that is sharp, or has little loss, is the plasmon at 12.11 eV. By axis, the lowest plasmons are: none under 8 eV (a zero at 3.65 eV is too damped) across c and 2.97 eV (a zero at 0.17 eV is too damped) along c.", "For light polarised across c, the ε₂ of the transitions between bands is already over 1 at 0.3 eV, the lowest energy that is looked at, so no onset is given. A clear window, in which it stays under 1 just above the plasmon, is looked for only where the plasmon lies under 5 eV.", "At 633 nm, by axis, ε is −4.0 + 11i across c and −16 + 11i along c. Depending on the polarisation, it reflects 53% across c and 77% along c, a contrast of 24 points.", "Between 0.5 and 5 eV, a small sphere of it in water absorbs with its most prominent peak at 2.80 eV, where its cross-section for each volume is 49 μm² per μm³ and ε is −2.2 + 3.6i for the polarisation that absorbs most. By 5 eV that cross-section has risen further, to 65. The sphere's plasmon needs ε₁ near −3.5 and a small ε₂.", "From 6.68 eV to 7.37 eV, ε₁ is negative for one polarisation and positive for another, and that is the widest of several such stretches. But to count as hyperbolic it has to be larger in size than ε₂ in both, and no such range is 0.05 eV wide. Within that stretch it comes nearest at 6.81 eV, where ε is −0.26 + 4.9i across c and 0.20 + 3.9i along c."]}, "run_times": {"this_property": ["r²SCAN single point with independent-particle optics (10 atoms, 256 k-points, 128-point k-mesh for the optics, 171 bands, k·p interpolation between the k-points): 4.5 min on 4 vCPUs (Intel Xeon)."]}}